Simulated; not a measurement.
{"material": "C2/m TaSb₂(20-1) on P-6m2 WC(10-10)", "family": "joints between two conductors", "design": {"substrate": "WC", "film": "TaSb2", "fit": 1}, "method": "One abrupt interface between two stoichiometric slabs in vacuum, at 0 K, with the film strained to the substrate. Indices are on the axes of each space group's standard setting. Each crystal was relaxed beforehand in r²SCAN+rVV10 in VASP. The learned potential PET-MAD ranked its faces and endings, and with D3 chose the arrangement, and but for magnetic metals and some other magnets set the film's thinning and inner displacements and each slab's far face, which DFT holds as they are. r²SCAN+rVV10 in our DFT code (PAW, 480 eV, dipole correction) relaxed up to 6 Å on each side of the interface, and the same atoms of each slab alone, for up to three pairs of endings. The values are those of the pair with the highest work of separation less the cost of its two cuts, which is the potential's less what the bare slabs gain in DFT.", "check_against_measurements": {"summary": "The works were compared with published values for 30 pairs. The 6 pairs of solid elements, whose values rest on estimated surface energies, were 0.27 J/m² off (root mean square), but the 24 of a metal on a carbide, nitride or boride, mostly measured as liquid drops and then raised by 28% (the median by which the solid metals' calculated surface energies exceed their liquids' measured surface tensions), were 1.3 J/m² too high on average, and their differences hardly beat predicting none (1.15 against 1.26 J/m²). The work functions of 41 faces, nearly all of elements, were 0.31 eV off, and 0.11 eV too low on average. Works between other compounds, and the distance, are unchecked. About a fifth of the library was added after this comparison: most of its magnets, ordered alloys and semimetals, every crystal of over 24 atoms, and those with Pr, Nd or a noble gas.", "properties": {"work of separation": {"bar": "missed, with an error in a change of 1.18 J/m², against a bar of 0.45 and 1.44 for predicting no change", "least_change_taken_as_resolved": "1.45 J/m²"}, "contact potential": {"bar": "missed, with an error in a change of 0.41 eV, against a bar of 0.30 and 0.82 for predicting no change", "least_change_taken_as_resolved": "0.45 eV"}}}, "warnings": ["Nothing tests how far the two crystals would react in time, or whether this interface could be grown. Other faces, endings or oxygen contents can give very different values."], "caution": "Some of these results are doubtful; see the notes after them.", "substrate": {"formula": "WC", "space_group": "P-6m2", "lattice_lengths_A": [2.905, 2.905, 2.833], "face": "(10-10)", "cells_in_the_ending": 1, "outer_planes_before_relaxing": "C, W at 0.8 Å, C at 2.5 Å", "on_the_relaxed_bare_face": "each element's outermost atom lies at a depth of 0.0 Å for C and 0.6 Å for W", "bare_work_function_eV": 5.47}, "film": {"formula": "TaSb2", "space_group": "C2/m", "lattice_lengths_A": [10.245, 3.672, 8.328], "face": "(20-1)", "cells_in_the_ending": 1, "outer_planes_before_relaxing": "Sb, Sb at 0.3 Å, Ta at 1.0 Å, Ta at 2.1 Å", "on_the_relaxed_bare_face": "each element's outermost atom lies at a depth of 0.0 Å for Sb and 1.1 Å for Ta", "note": "The lattice lengths are the unstrained crystal's, and the bare levels the strained film's.", "bare_work_function_eV": 4.87}, "fit": "4 cells of TaSb₂(20-1) on 13 of WC(10-10), with [132] along [1-211], in 107.0 Å² and 202 atoms; the film is strained by +2.7% and −2.0% in the plane and +0.0% along its normal", "values": {"work_of_separation_J_per_m2": 2.2, "shortest_distance_across_A": 2.12, "contact_potential_eV": -0.6}, "standard_errors": {}, "definitions": {"work_of_separation_J_per_m2": "The energy to part the interface into two relaxed slabs, with the film still strained.", "shortest_distance_across_A": "The shortest distance between an atom of the substrate and one of the film.", "contact_potential_eV": "The film's work function less the substrate's, on the bare faces that join."}, "search": ["the learned potential PET-MAD, with D3's dispersion, relaxed 32 placings, and has a work of separation of 1.69 J/m² for this one", "WC ends, before relaxing and in one cell of its face, in C, W at 0.8 Å, C at 2.5 Å", "TaSb₂ ends, before relaxing and in one cell of its face, in Sb, Sb at 0.3 Å, Ta at 1.0 Å, Ta at 2.1 Å"], "other_endings": [], "bonding": "shortest distance across 2.12 Å (Sb–C, the film's atom first); contacts within 1.17 times their covalent radii and 0.7 Å of both atoms' shortest: Sb–C 8.4 per nm² at 2.12–2.52 Å, Ta–C 4.7 per nm² at 2.27–2.38 Å, Sb–W 2.8 per nm² at 2.93–3.08 Å, Ta–W 0.9 per nm² at 2.95 Å", "structure": {"cell_A": [[2.833, 8.715, 0.0], [-11.332, 2.905, 0.0], [0.0, 0.0, 40.32]], "symbols": "W C W C W C W C W C W C W C W C W C W C W C W C W C W C W C W C W C W C W C W C W C W C W C W C W C W C W C W C W C W C W C W C W C W C W C W C W C W C W C W C W C W C W C W C W C W C W C W C W C W C W C W C W C W C W C W C W C W C W C W C W C W C W C W C W C Sb Sb Ta Ta Sb Sb Sb Sb Ta Ta Sb Sb Sb Sb Ta Ta Sb Sb Sb Sb Ta Ta Sb Sb Sb Sb Ta Ta Sb Sb Sb Sb Ta Ta Sb Sb Sb Sb Ta Ta Sb Sb Sb Sb Ta Ta Sb Sb Sb Sb Ta Ta Sb Sb Sb Sb Ta Ta Sb Sb Sb Sb Ta Ta Sb Sb Sb Sb Ta Ta Sb Sb", "substrate_atoms": 130, "positions_from_the_learned_potential_A": [[-8.5, 2.9, 7.29], [-7.09, 4.36, 8.02], [-8.5, 4.36, 9.73], [-7.09, 2.9, 10.58], [-8.5, 2.9, 12.26], [-7.08, 4.36, 13.09], [-8.5, 4.36, 14.78], [-7.08, 2.9, 15.62], [-8.49, 2.89, 17.3], [-7.17, 4.36, 18.08], [-8.5, 5.81, 7.29], [-7.09, 7.26, 8.02], [-8.5, 7.26, 9.73], [-7.09, 5.81, 10.58], [-8.5, 5.81, 12.26], [-7.08, 7.26, 13.09], [-8.5, 7.27, 14.77], [-7.09, 5.81, 15.6], [-8.51, 5.81, 17.29], [-7.07, 7.27, 18.02], [-8.5, 8.71, 7.29], [-7.09, 10.17, 8.02], [-8.5, 10.17, 9.73], [-7.09, 8.71, 10.58], [-8.5, 8.71, 12.26], [-7.08, 10.17, 13.09], [-8.5, 10.17, 14.77], [-7.09, 8.71, 15.6], [-8.5, 8.7, 17.3], [-7.09, 10.14, 18.02], [-5.67, 2.9, 7.29], [-4.25, 4.36, 8.02], [-5.67, 4.36, 9.73], [-4.25, 2.9, 10.58], [-5.67, 2.9, 12.26], [-4.25, 4.36, 13.09], [-5.67, 4.36, 14.77], [-4.26, 2.9, 15.6], [-5.68, 2.88, 17.32], [-4.28, 4.35, 17.99], [-5.67, 5.81, 7.29], [-4.25, 7.26, 8.02], [-5.67, 7.26, 9.73], [-4.25, 5.81, 10.58], [-5.67, 5.81, 12.26], [-4.25, 7.26, 13.09], [-5.66, 7.26, 14.77], [-4.25, 5.81, 15.61], [-5.68, 5.78, 17.28], [-4.29, 7.23, 18.02], [-5.67, 8.71, 7.29], [-4.25, 10.17, 8.02], [-5.67, 10.17, 9.73], [-4.25, 8.71, 10.58], [-5.67, 8.71, 12.26], [-4.25, 10.17, 13.09], [-5.66, 10.16, 14.77], [-4.23, 8.71, 15.62], [-5.65, 8.72, 17.26], [-4.21, 10.14, 18.18], [-2.84, 2.9, 7.29], [-1.42, 4.36, 8.02], [-2.83, 4.36, 9.73], [-1.42, 2.9, 10.58], [-2.83, 2.9, 12.26], [-1.42, 4.36, 13.09], [-2.83, 4.36, 14.77], [-1.41, 2.91, 15.61], [-2.83, 2.9, 17.27], [-1.46, 4.34, 17.99], [-2.84, 5.81, 7.29], [-1.42, 7.26, 8.02], [-2.83, 7.26, 9.73], [-1.42, 5.81, 10.58], [-2.83, 5.81, 12.26], [-1.42, 7.26, 13.09], [-2.83, 7.26, 14.78], [-1.41, 5.82, 15.63], [-2.84, 5.81, 17.29], [-1.42, 7.26, 18.22], [-2.84, 8.71, 7.29], [-4.25, 1.45, 8.02], [-2.83, 10.17, 9.73], [-1.42, 8.71, 10.58], [-2.83, 8.71, 12.26], [-4.25, 1.45, 13.09], [-2.83, 10.16, 14.78], [-1.41, 8.71, 15.64], [-2.82, 8.71, 17.35], [-4.21, 1.48, 17.99], [2.83, 8.71, 7.29], [-9.92, 4.36, 8.02], [-0.0, 1.45, 9.73], [-9.92, 2.9, 10.58], [-0.0, 0.0, 12.26], [-9.92, 4.36, 13.09], [0.01, 1.45, 14.77], [-9.9, 2.9, 15.6], [-11.31, 2.91, 17.25], [-9.84, 4.34, 18.1], [-0.0, 2.9, 7.29], [1.41, 4.36, 8.02], [-0.0, 4.36, 9.73], [-9.92, 5.81, 10.58], [0.0, 2.9, 12.26], [1.42, 4.36, 13.09], [0.0, 4.36, 14.78], [-9.92, 5.82, 15.62], [0.02, 2.93, 17.31], [1.38, 4.38, 18.18], [-0.0, 5.81, 7.29], [1.41, 7.26, 8.02], [-0.0, 7.26, 9.73], [1.41, 5.81, 10.58], [-0.0, 5.81, 12.26], [1.42, 7.26, 13.09], [0.0, 7.27, 14.78], [1.4, 5.81, 15.63], [0.0, 5.81, 17.34], [1.47, 7.28, 18.02], [-0.0, 8.71, 7.29], [-1.42, 1.45, 8.02], [-2.83, 1.45, 9.73], [1.41, 8.71, 10.58], [0.0, 8.71, 12.26], [-1.42, 1.45, 13.09], [-2.83, 1.45, 14.78], [1.41, 8.72, 15.61], [0.01, 8.7, 17.34], [-1.37, 1.45, 18.02], [-0.16, 1.64, 33.03], [-0.65, 7.95, 32.78], [-2.82, 1.94, 31.89], [-2.56, 6.57, 30.86], [-1.9, 9.27, 30.31], [-1.06, 0.99, 29.87], [-0.58, 3.56, 27.94], [-4.01, 1.08, 27.61], [-1.23, 0.88, 26.98], [-3.06, 8.43, 25.83], [-0.27, 8.22, 25.2], [-1.59, 2.84, 24.88], [-3.2, 8.34, 22.88], [0.38, 8.69, 22.56], [-1.8, 2.7, 21.99], [-1.39, 7.37, 20.59], [-3.64, 1.36, 20.11], [-0.17, 1.7, 19.94], [-2.28, 4.54, 33.03], [-5.6, 2.14, 32.78], [-4.95, 4.84, 31.89], [-4.68, 9.47, 30.86], [-6.86, 3.46, 30.31], [-3.18, 3.89, 29.87], [-2.7, 6.46, 27.94], [-6.14, 3.98, 27.61], [-3.35, 3.78, 26.98], [-8.02, 2.62, 25.83], [-5.23, 2.41, 25.2], [-3.71, 5.75, 24.88], [-8.19, 2.53, 22.83], [-4.6, 2.89, 22.52], [-3.85, 5.6, 22.0], [-3.64, 10.34, 20.45], [-5.53, 4.36, 19.96], [-1.99, 4.66, 20.05], [-4.41, 7.45, 33.03], [-7.73, 5.04, 32.78], [-7.07, 7.75, 31.89], [-9.64, 3.66, 30.86], [-8.98, 6.37, 30.31], [-5.31, 6.8, 29.87], [-4.83, 9.37, 27.94], [-8.26, 6.89, 27.61], [-5.48, 6.69, 26.98], [-10.14, 5.52, 25.83], [-7.35, 5.32, 25.2], [-5.84, 8.65, 24.88], [-10.35, 5.41, 22.81], [-6.65, 5.77, 22.52], [-5.98, 8.51, 21.99], [-8.46, 4.43, 19.94], [-7.68, 7.18, 20.09], [-4.18, 7.58, 20.09], [-6.53, 10.35, 33.03], [1.48, 5.04, 32.78], [2.14, 7.75, 31.89], [-0.43, 3.66, 30.86], [0.22, 6.37, 30.31], [-7.43, 9.7, 29.87], [-9.78, 3.56, 27.94], [0.94, 6.89, 27.61], [-7.6, 9.59, 26.98], [-0.93, 5.52, 25.83], [-9.48, 8.22, 25.2], [-10.79, 2.84, 24.88], [-1.08, 5.4, 22.89], [-8.8, 8.66, 22.55], [-8.16, 11.43, 21.97], [0.85, 4.39, 20.41], [1.39, 7.14, 20.15], [-6.47, 10.43, 20.04]], "relaxed_positions_A": [[-8.5, 2.9, 7.29], [-7.09, 4.36, 8.02], [-8.5, 4.36, 9.73], [-7.09, 2.9, 10.58], [-8.5, 2.9, 12.26], [-7.08, 4.36, 13.09], [-8.5, 4.36, 14.76], [-7.07, 2.9, 15.61], [-8.48, 2.91, 17.27], [-7.18, 4.36, 18.02], [-8.5, 5.81, 7.29], [-7.09, 7.26, 8.02], [-8.5, 7.26, 9.73], [-7.09, 5.81, 10.58], [-8.5, 5.81, 12.26], [-7.08, 7.26, 13.09], [-8.5, 7.27, 14.76], [-7.09, 5.81, 15.59], [-8.51, 5.81, 17.26], [-7.09, 7.28, 17.98], [-8.5, 8.71, 7.29], [-7.09, 10.17, 8.02], [-8.5, 10.17, 9.73], [-7.09, 8.71, 10.58], [-8.5, 8.71, 12.26], [-7.08, 10.17, 13.09], [-8.5, 10.17, 14.77], [-7.08, 8.71, 15.6], [-8.5, 8.69, 17.27], [-7.07, 10.14, 17.99], [-5.67, 2.9, 7.29], [-4.25, 4.36, 8.02], [-5.67, 4.36, 9.73], [-4.25, 2.9, 10.58], [-5.67, 2.9, 12.26], [-4.25, 4.36, 13.09], [-5.67, 4.36, 14.77], [-4.25, 2.9, 15.6], [-5.68, 2.88, 17.29], [-4.3, 4.36, 17.96], [-5.67, 5.81, 7.29], [-4.25, 7.26, 8.02], [-5.67, 7.26, 9.73], [-4.25, 5.81, 10.58], [-5.67, 5.81, 12.26], [-4.25, 7.26, 13.09], [-5.66, 7.26, 14.77], [-4.26, 5.81, 15.6], [-5.69, 5.79, 17.25], [-4.29, 7.24, 17.98], [-5.67, 8.71, 7.29], [-4.25, 10.17, 8.02], [-5.67, 10.17, 9.73], [-4.25, 8.71, 10.58], [-5.67, 8.71, 12.26], [-4.25, 10.17, 13.09], [-5.66, 10.16, 14.76], [-4.23, 8.71, 15.62], [-5.66, 8.72, 17.26], [-4.18, 10.14, 18.16], [-2.84, 2.9, 7.29], [-1.42, 4.36, 8.02], [-2.83, 4.36, 9.73], [-1.42, 2.9, 10.58], [-2.83, 2.9, 12.26], [-1.42, 4.36, 13.09], [-2.83, 4.36, 14.77], [-1.41, 2.91, 15.6], [-2.83, 2.91, 17.24], [-1.45, 4.34, 17.95], [-2.84, 5.81, 7.29], [-1.42, 7.26, 8.02], [-2.83, 7.26, 9.73], [-1.42, 5.81, 10.58], [-2.83, 5.81, 12.26], [-1.42, 7.26, 13.09], [-2.83, 7.26, 14.78], [-1.41, 5.82, 15.62], [-2.85, 5.81, 17.27], [-1.41, 7.27, 18.19], [-2.84, 8.71, 7.29], [-4.25, 1.45, 8.02], [-2.83, 10.17, 9.73], [-1.42, 8.71, 10.58], [-2.83, 8.71, 12.26], [-4.25, 1.45, 13.09], [-2.83, 10.16, 14.78], [-1.41, 8.71, 15.64], [-2.82, 8.71, 17.32], [-4.18, 1.47, 17.94], [2.83, 8.71, 7.29], [-9.92, 4.36, 8.02], [-0.0, 1.45, 9.73], [-9.92, 2.9, 10.58], [0.0, 0.0, 12.26], [-9.92, 4.36, 13.09], [0.0, 1.45, 14.76], [-9.9, 2.91, 15.59], [-11.3, 2.91, 17.24], [-9.82, 4.35, 18.05], [-0.0, 2.9, 7.29], [1.41, 4.36, 8.02], [-0.0, 4.36, 9.73], [-9.92, 5.81, 10.58], [0.0, 2.9, 12.26], [1.42, 4.36, 13.09], [0.0, 4.36, 14.77], [-9.92, 5.81, 15.6], [0.02, 2.93, 17.27], [1.37, 4.39, 18.15], [-0.0, 5.81, 7.29], [1.41, 7.26, 8.02], [-0.0, 7.26, 9.73], [1.41, 5.81, 10.58], [0.0, 5.81, 12.26], [1.42, 7.26, 13.09], [0.0, 7.26, 14.78], [1.41, 5.81, 15.62], [0.0, 5.81, 17.31], [1.47, 7.28, 17.96], [-0.0, 8.71, 7.29], [-1.42, 1.45, 8.02], [-2.83, 1.45, 9.73], [1.41, 8.71, 10.58], [0.0, 8.71, 12.26], [-1.42, 1.45, 13.09], [-2.83, 1.45, 14.77], [1.42, 8.72, 15.6], [0.01, 8.7, 17.3], [-1.34, 1.45, 17.98], [-0.19, 1.62, 33.05], [-0.68, 7.93, 32.8], [-2.86, 1.92, 31.91], [-2.59, 6.55, 30.89], [-1.94, 9.25, 30.33], [-1.1, 0.97, 29.89], [-0.61, 3.54, 27.96], [-4.05, 1.06, 27.64], [-1.26, 0.86, 27.0], [-3.09, 8.41, 25.86], [-0.3, 8.2, 25.22], [-1.62, 2.82, 24.9], [-3.24, 8.32, 22.88], [0.35, 8.66, 22.54], [-1.86, 2.69, 21.98], [-1.4, 7.34, 20.54], [-3.69, 1.35, 20.06], [-0.16, 1.73, 19.94], [-2.32, 4.53, 33.05], [-5.64, 2.12, 32.8], [-4.98, 4.82, 31.91], [-4.72, 9.45, 30.89], [-6.89, 3.44, 30.33], [-3.22, 3.87, 29.89], [-2.74, 6.45, 27.96], [-6.17, 3.97, 27.64], [-3.39, 3.77, 27.0], [-8.05, 2.6, 25.86], [-5.26, 2.39, 25.22], [-3.75, 5.73, 24.9], [-8.24, 2.5, 22.86], [-4.65, 2.88, 22.52], [-3.9, 5.59, 22.02], [-3.68, 10.3, 20.48], [-5.59, 4.34, 19.97], [-2.03, 4.65, 20.01], [-4.44, 7.43, 33.05], [-7.76, 5.02, 32.8], [-7.11, 7.73, 31.91], [-9.68, 3.64, 30.89], [-9.02, 6.35, 30.33], [-5.35, 6.78, 29.89], [-4.86, 9.35, 27.96], [-8.3, 6.87, 27.64], [-5.51, 6.67, 27.0], [-10.18, 5.51, 25.86], [-7.39, 5.3, 25.22], [-5.87, 8.63, 24.9], [-10.41, 5.4, 22.82], [-6.66, 5.76, 22.55], [-6.01, 8.48, 22.0], [-8.49, 4.45, 19.88], [-7.67, 7.17, 20.05], [-4.22, 7.54, 20.08], [-6.57, 10.34, 33.05], [1.44, 5.02, 32.8], [2.1, 7.73, 31.91], [-0.47, 3.64, 30.89], [0.19, 6.35, 30.33], [-7.47, 9.68, 29.89], [-9.82, 3.54, 27.96], [0.91, 6.87, 27.64], [-7.64, 9.58, 27.0], [-0.97, 5.51, 25.86], [-9.51, 8.2, 25.22], [-10.83, 2.82, 24.9], [-1.13, 5.38, 22.88], [-8.81, 8.63, 22.53], [-8.19, 11.42, 21.96], [0.82, 4.42, 20.35], [1.41, 7.16, 20.08], [-6.48, 10.43, 20.03]], "largest_force_eV_per_A": 0.054}, "notes_on_the_results": {"warnings": ["TaSb₂ has few states at its Fermi level, which its faces, strain or doping can therefore move, and it's calculated without spin–orbit coupling."]}, "run_times": ["structure search with the learned potential PET-MAD and D3 (202 atoms): 316 s on 16 vCPUs (AMD EPYC).", "r²SCAN+rVV10 relaxation of a slab in our DFT code, 3 runs (72 to 202 atoms): 172 to 793 s each on 16 vCPUs (Intel Xeon).", "r²SCAN+rVV10 single point of a slab in our DFT code (202 atoms): 458 s on 60 vCPUs (AMD EPYC).", "r²SCAN+rVV10 single point of a slab in our DFT code, 2 runs (72 to 130 atoms): 212 to 392 s each on 16 vCPUs (Intel Xeon)."]}